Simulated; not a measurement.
{"material": "amorphous Si₇₀Al₃₀ oxynitride with 15% N", "nominal_atomic_percent": {"Al": 11.03, "N": 9.49, "O": 53.76, "Si": 25.73}, "how_its_cells_were_made": "The learned potential PET-MAD-S 1.6 cooled 6 melts of about 99 atoms (starting temperature 4000 to 4400 K) at 88 to 98 K/ps, with its pressure corrected to DFT's, to 45% of their starting temperature, and then to 300 K in a few ps. VASP, in r²SCAN+rVV10 without spin, then relaxed each glass's atoms and volume at 0 K. Springs kept the hot anions from pairing. So fast a quench leaves more disorder than a real glass has, and the composition may really crystallise or unmix.", "cells": 6, "density": {"method": "The volume that VASP's r²SCAN+rVV10 gave after the learned potential's quench.", "known_error": "It was 4% from the measured density (root mean square) in 45 oxide glasses and dense films.", "g_per_cm3": 2.61}, "thermal_conductivity": {"method": "Calculated by the harmonic theory of Allen and Feldman, in r²SCAN+rVV10 without spin, by our plane-wave PAW DFT code. That relaxed each cell's atoms again at its volume, to 0.003 eV/Å, and found its force constants by perturbation theory, at 500 eV and Γ. They were interpolated to 4×4×4 wavevectors, with the long-ranged forces of the Born charges. A mode's diffusivity sums its couplings to the others by the heat flux, and we gave that sum's delta function a Gaussian's standard deviation of 1.5 to 1.6 meV, which is four spacings of the lower half of the modes. The modes have Bose–Einstein statistics, and the structure is frozen at every temperature. Anharmonicity, the long free paths of sound waves, any electrons' heat and a film's interfaces are left out.", "known_error": "It usually reads low, and it failed its check on films. For about 55 bulk oxide glasses at room temperature, it gave a median 0.8 of the measured value, and 0.65 to 1.1 for eight in ten. About a quarter of those were measured as diffusivities, which we multiplied by our own heat capacities. For 19 oxide and nitride films the median was 0.8 too, but that range was 0.5 to 1.6, and it predicted the changes between one laboratory's films no better than assuming none. In–Zn and In–Ga–Zn oxides read 0.45 to 0.75, and no oxide of Hf or Zr could be checked. Other temperatures are nearly unchecked, and the cold values can be much lower still, as Si₃N₄'s was at 100 K.", "numerical_tests": "In tests on three to fourteen oxide cells each, other k-points, a higher cutoff or HSE06 moved the value at 300 K by under 2%. Twice the atoms moved Al₂O₃'s by 2%, and SiO₂'s by −1 ± 8%. VASP's force constants, with our own sum, agreed within 3% in two cells.", "cautions": ["Some of these results are doubtful; see the notes after them."], "at_300_k_w_per_m_k": 1.04, "its_standard_error_over_the_cells": 0.03, "by_cell_at_300_k_w_per_m_k": {"1": 1.08, "2": 0.978, "3": 1.12, "4": 0.956, "5": 1.06, "6": 1.04}, "thermal_diffusivity_at_300_k_mm2_per_s": 0.536, "by_temperature_w_per_m_k": {"100 K": 0.457, "150 K": 0.675, "200 K": 0.834, "250 K": 0.951, "300 K": 1.04, "400 K": 1.16, "500 K": 1.23, "600 K": 1.28}, "notes_on_the_results": {"cautions": ["In cell 3, some interpolated modes away from Γ are imaginary, and are left out.", "In cell 3, halving or doubling the Gaussian changes the value at 100 K by 13%."]}}, "minimum_thermal_conductivity": {"method": "Cahill and Pohl's formula, for comparison, with the speeds of sound from Voigt's averages of VASP's r²SCAN+rVV10 elastic constants. For those a learned potential proposed how the ions follow a strain.", "known_error": "For about 75 oxides and nitrides, the value at 300 K was a median 1.0 times the measured one, and 0.7 to 1.6 for eight in ten. Such cells' Young's moduli average about a fifth under the measured ones, so the speeds are probably a tenth low.", "longitudinal_and_transverse_speeds_km_per_s": [7.03, 4.06], "at_300_k_w_per_m_k": 1.2, "at_high_temperature_w_per_m_k": 1.5}, "thermodynamics": {"method": "Our harmonic sums over the same r²SCAN+rVV10 modes of our DFT code, at constant volume.", "known_error": "They weren't checked against measurements. They leave out anharmonicity, expansion, the glass transition and the configurational entropy.", "heat_capacity_j_per_g_k": {"100 K": 0.237, "150 K": 0.395, "200 K": 0.531, "250 K": 0.646, "300 K": 0.742, "400 K": 0.885, "500 K": 0.98, "600 K": 1.04}, "vibrational_entropy_at_300_k_j_per_k_and_mole_of_atoms": 13.1, "zero_point_energy_mev_per_atom": 102.0}, "vibrations": {"method": "Our sums over the same harmonic r²SCAN+rVV10 modes and Allen–Feldman diffusivities of our DFT code, with the cells pooled. A participation ratio is 1 where all atoms share a mode's energy equally.", "known_error": "They weren't checked against measurements. In four cells of various glasses, VASP's wavenumbers agreed within about 5 cm⁻¹ (root mean square). So small a cell describes the lowest band poorly, and overstates a localised mode's participation ratio.", "columns": ["per cent of the modes", "their mean diffusivity in mm²/s", "per cent of the conductivity at 300 K", "their mean participation ratio at Γ", "per cent of the infrared intensity at Γ, by the Born charges of every cell"], "by_wavenumber_per_cm": {"0 to 100": [3.7, 1.083, 12.2, 0.45, 0.2], "100 to 200": [11.2, 0.758, 25.3, 0.49, 0.7], "200 to 300": [12.8, 0.619, 22.0, 0.47, 2.1], "300 to 400": [13.5, 0.516, 17.2, 0.48, 5.3], "400 to 500": [11.5, 0.392, 9.7, 0.47, 8.6], "500 to 600": [7.5, 0.342, 4.6, 0.39, 6.1], "600 to 700": [7.1, 0.342, 3.6, 0.34, 6.4], "700 to 800": [8.1, 0.269, 2.5, 0.31, 10.1], "800 to 900": [6.1, 0.177, 1.0, 0.18, 12.0], "900 to 1000": [4.5, 0.13, 0.4, 0.11, 14.2], "1000 to 1100": [7.3, 0.194, 0.7, 0.17, 21.3], "1100 to 1200": [5.4, 0.264, 0.6, 0.16, 10.2], "1200 to 1300": [1.4, 0.236, 0.1, 0.07, 2.5], "1300 to 1400": [0.1, 0.126, 0.0, 0.02, 0.2]}}, "dielectric_response": {"method": "Perturbation theory in r²SCAN+rVV10 by our DFT code, on a shifted 2×2×2 mesh, with the ions' part from the harmonic modes at Γ. One soft mode can dominate that part in a cell, so these are medians over every cell.", "known_error": "These weren't themselves checked against measurements. In 356 oxide cells both constants were a median 2% above those of a method in VASP, whose static constant erred by about 25% against measured oxides. That one was 1.6 to 1.8 times too high for five of nine films with much La or Zr, and only 0.4 to 0.6 of the four highest measured constants, those of Nb₂O₅, SrTa₂O₆, LaLuO₃ and a bismuth borate.", "electronic_dielectric_constant": 2.6, "static_dielectric_constant": 5.72, "mean_born_charges_e": {"Al": 2.71, "N": -2.03, "O": -1.73, "Si": 3.2}}, "run_times": ["r²SCAN+rVV10 relaxation, perturbation theory with a field and Allen–Feldman sums in our DFT code, 6 runs (98 to 103 atoms): 351 to 403 s each on 16 vCPUs (AMD EPYC)."]}